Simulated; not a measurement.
{"formula": "KSO2Br", "space_group": "Pmmn", "property": "effective masses", "method": {"name": "r²SCAN+rVV10 without spin–orbit coupling or phonons, as the bare bands' conductivity masses, averaged over each edge's carriers at 300 K", "program": "The DFT code and BoltzTraP2 26.3.1", "known_error": "In our tests against HSE06 with spin–orbit coupling, r²SCAN's mean masses were 8% off for the electrons of 12 semiconductors and 13% off for the holes of nine, which were mostly too light."}, "notes": ["A carrier's mass is the harmonic mean over directions.", "The distance to the next band is the least at one k-point, among the states within 0.1 eV of the edge.", "Values are capped at 50 mₑ. A heavier mass is only rough, and the interpolation's noise can make it far too light.", "Coordinates of k are in the reciprocal axes of the conventional cell.", "The remaining notes are on the crystal's structure and ground state.", "The gap in r²SCAN+rVV10 is typically 20 to 30% too narrow, by our tests."], "caution": "The crystal's structure or ground state is in some doubt; see the notes after the results.", "structure": {"origin_choice": 2, "cell": {"a": 5.247, "b": 5.739, "c": 7.229}, "sites": [["K", "2a", 0.25, 0.25, 0.2086], ["S", "2a", 0.25, 0.25, 0.7385], ["Br", "2b", 0.25, 0.75, 0.412], ["O", "4e", 0.25, 0.0383, 0.8522]], "relaxed_in": "r²SCAN+rVV10", "starting_structure": "a calculated one, made by putting other elements into a structure from the Materials Project or the Crystallography Open Database and relaxing it with the learned potential PET-OMat"}, "values": {"electron_mass_mₑ": 0.81, "electron_masses_by_direction_mₑ": {"along a": 0.28, "along b": 7.5, "along c": "over 50"}, "electron_density_of_states_mass_mₑ": 6.1, "effective_density_of_conduction_states_at_300_K_per_cm3": 3.7e+20, "conduction_bottom_at": "zone-boundary point k = (0.5, 0, 0.5)", "distance_to_the_next_conduction_band_eV": 0.0, "hole_mass_mₑ": 0.64, "hole_masses_by_direction_mₑ": {"along a": 0.22, "along b": 21, "along c": 31}, "hole_density_of_states_mass_mₑ": 8.9, "effective_density_of_valence_states_at_300_K_per_cm3": 6.7e+20, "valence_top_at": "zone-boundary point k = (0.5, 0.5, 0.5)", "distance_to_the_next_valence_band_eV": 0.0}, "ground_state": {"method": "r²SCAN+rVV10", "program": "dft", "energy_above_hull_meV_per_atom": 50, "magnetic_order": "none"}, "notes_on_the_results": {"notes": ["Electrons, whose edge lies at the zone-boundary point k = (0.5, 0, 0.5): 0.28 mₑ along a, 7.47 along b and 600 along c, with a harmonic mean of 0.81. Their density-of-states mass, with all bands and valleys, is 6.06 mₑ. Two bands meet at the edge, to within 5 meV.", "Two bands meet at the valence top, to within 5 meV.", "The remaining notes are on the crystal's structure and ground state.", "The crystal's relaxation moved far from the starting structure.", "The crystal's relaxation began in space group P2_1/m with 10 atoms in the primitive cell, and ended within 0.03 Å of the higher symmetry of space group Pmmn."]}, "run_times": {"this_property": ["r²SCAN+rVV10 single point with band energies, 5 runs (10 atoms, 48 k-points): from 6 s (bands at 320 k-points) to 18 s (bands at 255 k-points) on 16 vCPUs, summing to 53 s.", "r²SCAN+rVV10 single point with band energies (10 atoms, 48 k-points, bands at 2 k-points): 5 s on 4 vCPUs (Intel Xeon).", "BoltzTraP2, band interpolation and Boltzmann transport (10 atoms, 4 bands, 534 irreducible k-points): 5 s on 4 vCPUs (Intel Xeon).", "Together these used 15 vCPU-minutes."]}}